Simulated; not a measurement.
{"formula": "La2FeC", "space_group": "Immm", "property": "Bader charges", "method": {"name": "r²SCAN+rVV10, with Bader's analysis of the density", "program": "our DFT code", "known_error": "In our tests on over 100 crystals, our DFT code's and VASP's mean charges of an element differed by 0.01 e in the median, and by about 0.3 e at most, in perchlorates, where our DFT code's match a calculation with all the electrons."}, "notes": ["A Bader charge is not an oxidation state: in a salt it's usually smaller, and in an alloy it also counts how the atoms share the space.", "Our own script averages the atoms' charges, and gives any maximum of the density on a bond between two like atoms of a non-metal or metalloid to those atoms.", "Electrons between the atoms, as in an electride, count as an atom's unless the density has a maximum there.", "The remaining notes are on the crystal's structure and ground state.", "r²SCAN puts the magnetic metals Cr, Fe and Co too low in energy beside many of their compounds, so one that has been made can seem unstable, most of all where that element is among its competing phases.", "r²SCAN+rVV10 can give a metal moments that are too large, or that the real one lacks, and can choose the wrong order."], "caution": "The crystal's structure or ground state is in some doubt; see the notes after the results.", "values": {"mean_charges_e": {"La": 1.01, "Fe": -0.28, "C": -1.74}, "mean_basin_volumes_Å3": {"La": 33.0, "Fe": 22.1, "C": 13.6}}, "structure": {"cell": {"a": 3.753, "b": 3.704, "c": 14.625}, "sites": [["La", "4i", 0, 0, 0.3771], ["Fe", "2a", 0, 0, 0], ["C", "2b", 0, 0.5, 0.5]], "relaxed_in": "r²SCAN+rVV10", "starting_structure": "a calculated one from the Alexandria database"}, "ground_state": {"method": "r²SCAN+rVV10", "program": "our DFT code", "energy_above_hull_meV_per_atom": 24, "magnetic_order": "antiferromagnetic"}, "notes_on_the_results": {"notes": ["The remaining notes are on the crystal's structure and ground state.", "In its magnetic order, a distortion strains the crystal by up to 0.5% and shifts atoms by up to 0.02 Å, which is averaged out in the structure that is given."]}, "run_times": {"this_property": ["Our DFT code, r²SCAN+rVV10 single point with Bader charges (8 atoms, 540 k-points, spin-polarised): 49 s on 16 vCPUs (AMD EPYC)."]}}